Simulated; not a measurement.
{"formula": "Zr2Sb2S7", "space_group": "Imm2", "property": "relaxed structure and formation energy", "method": {"name": "r²SCAN+rVV10", "program": "dft", "known_error": "On compounds with a large volume per atom in our tests, it missed measured formation enthalpies by 0.06 eV per atom and volumes by 1.7% on average. Its competing phases and elements may have used one too. Put on one zero, their energies agreed within 0.13 meV per atom in nine of ten, but about one magnetic run in fifty ended in another state."}, "notes": ["A learned potential took the relaxation's first steps, and DFT finished it. No distortion of lower symmetry was looked for, except any that an order of spins or orbitals brings, so the crystal may be unstable against one.", "The values with spin–orbit coupling rest on a further run, with no atom moved. All the others leave it out.", "The hull is built from a list of measured and predicted phases of these elements, in the same method. Most of those were relaxed by a learned potential and then loosely by DFT, which in a few left the potential's cell as it was.", "In our tests the cohesive energies of 22 transition metals missed by 0.4 eV per atom on average, and a compound carries its elements' errors in proportion.", "A label such as Zr1 counts that element's sites, in the structure's order.", "Our list of phases has no other structure of this formula, so none was compared.", "Without spin–orbit coupling, a narrow gap in r²SCAN+rVV10 of a compound of Sb, Te, Hg or Tl can be too wide as well as too narrow."], "caution": "Some of these results are doubtful; see the notes after them.", "values": {"formation_energy_eV_per_atom": -1.037, "energy_above_hull_meV_per_atom": 88, "cohesive_energy_eV_per_atom": 4.59, "band_gap_eV": 1.1, "gap_is_direct": false, "least_direct_gap_eV": 1.16, "density_g_per_cm3": 3.83, "volume_Å3_per_atom": 25.62, "magnetic_order": "none", "formation_energy_with_spin_orbit_eV_per_atom": -1.033, "band_gap_with_spin_orbit_eV": 1.1, "least_direct_gap_with_spin_orbit_eV": 1.16, "dimensions_of_bonding": 3, "is_polar": true, "nearest_neighbours_Å": {"Sb–S": 2.49, "Zr–S": 2.5}, "neighbours": {"Zr1": "6 S (2 at 2.50 and 4 at 2.58 Å) [ZrS₆ trigonal prism]", "Zr2": "8 S (2 at 2.61, 2 at 2.72 and 4 at 2.74 Å)", "Sb": "4 S (2 at 2.49, 1 at 2.57 and 1 at 2.99 Å) [SbS₄, all to one side, with angles of 76, 81, 96 and 145°; 2 more S at 3.53 Å]", "S1": "2 Zr at 2.61 Å (90° apart) and 2 Sb at 2.99 Å", "S2": "3 Zr (1 at 2.50 and 2 at 2.74 Å)", "S3": "2 Sb at 2.49 Å and 1 Zr at 2.72 Å", "S4": "1 Sb at 2.57 Å and 2 Zr at 2.58 Å"}, "shortest_distances_of_other_pairs_Å": {"Zr–Zr": 3.69, "Sb–Sb": 3.69}, "lowest_mixture_of_other_formulas": [{"formula": "ZrS2", "space_group": "P-3m1", "share_of_atoms": 0.545, "formation_energy_eV_per_atom": -1.796, "structure_is_from": "the Materials Project"}, {"formula": "Sb2S3", "space_group": "Pnma", "share_of_atoms": 0.455, "formation_energy_eV_per_atom": -0.319, "structure_is_from": "the Materials Project"}], "energy_above_that_mixture_meV_per_atom": 88}, "structure": {"cell": {"a": 3.691, "b": 13.596, "c": 11.234}, "sites": [["Zr", "2a", 0, 0, 0], ["Zr", "2b", 0, 0.5, 0.2041], ["Sb", "4d", 0, 0.216, 0.4916], ["S", "2a", 0, 0, 0.5397], ["S", "4d", 0, 0.1119, 0.8238], ["S", "4d", 0, 0.3076, 0.1375], ["S", "4d", 0, 0.3884, 0.586]], "relaxed_in": "r²SCAN+rVV10", "before_relaxation": {"source": "a calculated one from the Alexandria database", "space_group": "Imm2", "cell": {"a": 3.681, "b": 13.608, "c": 12.351}, "sites": [["Zr", "2a", 0, 0, 0], ["Zr", "2b", 0, 0.5, 0.2326], ["Sb", "4d", 0, 0.208, 0.5278], ["S", "2a", 0, 0, 0.5801], ["S", "4d", 0, 0.1137, 0.8387], ["S", "4d", 0, 0.305, 0.1658], ["S", "4d", 0, 0.391, 0.5856]]}}, "notes_on_the_results": {"notes": ["The crystal's relaxation moved far from the starting structure.", "Through its 6 S, Zr1 shares edges with 4 Zr, and corners with 4 Sb. Through its 8 S, Zr2 shares faces with 2 Zr, and edges with 2 Zr and 4 Sb. Through its 4 S, Sb shares edges with 2 Zr, and corners with 2 Zr and 3 Sb (Sb–S–Sb 96 to 159°).", "The formation energy is relative to ω-Zr (lower in r²SCAN+rVV10 than its usual form), rhombohedral Sb and orthorhombic S₈.", "No moments survive from a start with parallel spins.", "The band gap is indirect, from the zone-boundary point k = (0, 1, 0) to Γ. The least direct gap lies at a point near k = (0, 0, 0.5). Here k is in the reciprocal axes of the conventional cell."]}, "run_times": {"relaxation_and_ground_state": ["The learned potential PET-MAD, first guess at the structure, which DFT may not use (11 atoms): 15 s on 4 vCPUs (AMD EPYC).", "r²SCAN+rVV10 single point, 3 runs (11 atoms): from 11 s (24 k-points) to 21 s (160 k-points) on 4 vCPUs (AMD EPYC), summing to 53 s.", "r²SCAN+rVV10 relaxation, 2 runs (11 atoms, 40 k-points): 15 s (2 steps) and 34 s (10 steps) on 4 vCPUs (AMD EPYC).", "r²SCAN+rVV10 single point with band energies (11 atoms, 40 k-points, bands at 44 k-points): 8 s on 16 vCPUs (AMD EPYC).", "r²SCAN+rVV10 single point with band energies, 3 runs (11 atoms, 40 k-points): from 11 s (bands at 7 k-points) to 16 s (bands at 22 k-points) on 4 vCPUs (AMD EPYC), summing to 39 s.", "r²SCAN+rVV10+SOC single point with band energies (11 atoms, 24 k-points, bands at 10 k-points): 12 s on 16 vCPUs (AMD EPYC).", "Together these used 16 vCPU-minutes."]}}